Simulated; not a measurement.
{"formula": "Ca3As2", "space_group": "P-3m1", "property": "effective masses", "method": {"name": "r²SCAN+rVV10 without spin–orbit coupling or phonons, as the bare bands' conductivity masses, averaged over each edge's carriers at 300 K", "program": "The DFT code and BoltzTraP2 26.3.1", "known_error": "In our tests against HSE06 with spin–orbit coupling, r²SCAN's mean masses were 8% off for the electrons of 12 semiconductors and 13% off for the holes of nine, which were mostly too light."}, "notes": ["A carrier's mass is the harmonic mean over directions.", "The distance to the next band is the least at one k-point, among the states within 0.1 eV of the edge.", "The remaining notes are on the crystal's structure and ground state.", "The gap in r²SCAN+rVV10 is typically 20 to 30% too narrow, by our tests."], "caution": "The crystal's structure or ground state is in some doubt; see the notes after the results.", "values": {"electron_mass_mₑ": 0.79, "electron_masses_by_direction_mₑ": {"in the ab plane": 0.89, "along c": 0.64}, "electron_density_of_states_mass_mₑ": 1.2, "effective_density_of_conduction_states_at_300_K_per_cm3": 3.3e+19, "conduction_bottom_at": "K", "distance_to_the_next_conduction_band_eV": 1.13, "hole_mass_mₑ": 0.57, "hole_masses_by_direction_mₑ": {"in the ab plane": 1.9, "along c": 0.24}, "hole_density_of_states_mass_mₑ": 0.92, "effective_density_of_valence_states_at_300_K_per_cm3": 2.2e+19, "valence_top_at": "Γ", "distance_to_the_next_valence_band_eV": 0.75}, "structure": {"cell": {"a": 4.787, "c": 7.043}, "sites": [["Ca", "1a", 0, 0, 0], ["Ca", "2d", "1/3", "2/3", 0.3379], ["As", "2d", "1/3", "2/3", 0.7732]], "relaxed_in": "r²SCAN+rVV10", "starting_structure": "a calculated one from the Alexandria database"}, "ground_state": {"method": "r²SCAN+rVV10", "program": "dft", "energy_above_hull_meV_per_atom": 22, "magnetic_order": "none"}, "notes_on_the_results": {"notes": ["The remaining notes are on the crystal's structure and ground state.", "The crystal lies 22 meV per atom above another structure of this formula, one from our own calculations in space group Pnma."]}, "run_times": {"this_property": ["r²SCAN+rVV10 single point with band energies, 3 runs (5 atoms, 100 k-points): from 9 s (bands at 54 k-points) to 14 s (bands at 99 k-points) on 4 vCPUs (AMD EPYC), summing to 33 s.", "r²SCAN+rVV10 single point with band energies, 3 runs (5 atoms, 100 k-points): from 6 s (bands at 320 k-points) to 13 s (bands at 252 k-points) on 16 vCPUs (AMD EPYC), summing to 28 s.", "BoltzTraP2, band interpolation and Boltzmann transport (5 atoms, 2 bands, 575 irreducible k-points): 34 s on 4 vCPUs (AMD EPYC).", "Together these used 12 vCPU-minutes."]}}